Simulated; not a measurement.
{"formula": "La6ScIn", "space_group": "P4/mmm", "property": "orbital make-up of the electronic states", "method": {"name": "r²SCAN, with Löwdin's projections of the states", "program": "our DFT code", "known_error": "In our tests on 61 crystals, our DFT code and VASP agreed within 0.05 eV on a centre and 1 point on a share nine times in ten, but another choice of orbitals often changes a share by 10 to 60% of itself, and typically moves a centre by 0.1 eV, or by 0.3 for an early metal's d and 0.7 for a metal's p."}, "notes": ["Our DFT code projects the states on free atoms' orbitals, made orthogonal by Löwdin's method, and our own script averages over energy, so counts and shares are approximate."], "caution": "The crystal's structure or ground state is in some doubt; see the notes after the results.", "values": {"filled_shells": null, "shares_at_the_fermi_level_percent": null}, "structure": {"cell": {"a": 5.123, "c": 10.301}, "sites": [["La", "1a", 0, 0, 0], ["La", "1b", 0, 0, 0.5], ["La", "4i", 0, 0.5, 0.2525], ["Sc", "1c", 0.5, 0.5, 0], ["In", "1d", 0.5, 0.5, 0.5]], "relaxed_in": "r²SCAN", "starting_structure": "a calculated one from the Alexandria database"}, "ground_state": {"method": "r²SCAN", "program": "our DFT code", "energy_above_hull_meV_per_atom": 40, "magnetic_order": "antiferromagnetic"}, "notes_on_the_results": {"notes": ["A run for this analysis departs from the ground state's: a moment differs by 0.29 μB. So one of the two isn't converged, or they are in different states. For that reason its figures, which follow, don't count as the crystal's values. Filled states per atom, of the shells that this analysis covers, with their centre, and in brackets their mean energies around the 10% and the 90% mark: La 5d, 2.4 electrons at −0.93 eV (−2.45 to −0.20); La 4f, 0.1 electrons at −0.62 eV (−1.59 to −0.10); Sc 3d, 1.5 electrons at −0.63 eV (−1.32 to −0.12); In 5s, 1.2 electrons at −5.20 eV (−5.49 to −4.26); In 5p, 2.1 electrons at −1.26 eV (−2.06 to −0.38). Energies are from the Fermi level, and states are counted down to −12 eV, or −17 for La 5d, Sc 3d, In 5s and In 5p. A shell may have gaps between its marks, and a little weight in a distant band can pull either one far out. The d shells of La and Sc are wide enough to take in part of their neighbours' states, so their counts can be too high. The f shell of La is empty in the free atom, so what is counted in it is mixed in from other states, and depends much on the projection.", "A run for this analysis departs from the ground state's: a moment differs by 0.29 μB. So one of the two isn't converged, or they are in different states. For that reason its figures, which follow, don't count as the crystal's values. States at the Fermi level, per eV and per atom of each element: La 5d 0.996, La 4f 0.102, Sc 3d 1.033, In 5s 0.038 and In 5p 0.432. So the states there are 68% La 5d, 7% La 4f, 12% Sc 3d, 5% In 5p and 9% in other orbitals. The d shells of La and Sc are wide enough to take in part of their neighbours' states, so their shares can be too high. The f shell of La is empty in the free atom, so its share depends much on the projection. All the states, of both spins, per eV and atom: 1.106 at the Fermi level. Below it they average 1.349 over 0.3 eV and 1.409 over 1.5 eV, and above it 1.284 and 1.677. Within 1.5 eV of the Fermi level, and averaged over about 0.1 eV, that density is highest (2.13) at +0.95 eV. It is lowest (0.74) at the lower end of that range.", "The remaining notes are on the crystal's structure and ground state.", "Only some starts reach its moments, and DFT often gives such a metal moments that the real one lacks, so this one's may not be real."]}, "run_times": {"this_property": ["Our DFT code, r²SCAN single point with density of states, 4 runs (16 atoms, 10×10×10 k-mesh for the density of states, spin-polarised): from 91 s (5×5×5 k-mesh) to 2.7 min (8×8×8 k-mesh) on 16 vCPUs (AMD EPYC), summing to 8.4 min."]}}